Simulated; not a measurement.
{"formula": "Ta2ZnAl3", "space_group": "P6_3/mmc", "property": "plasma frequency and Fermi velocity", "method": {"name": "r²SCAN", "program": "The DFT code and BoltzTraP2 26.3.1", "known_error": "In our tests on 28 metals, its plasma frequencies missed the measured ones by 13% in the median and were mostly too high, most of all in the magnets Fe and FeSn, at 1.7 and 2.6 times the measured."}, "notes": ["BoltzTraP2 interpolated the bands from 105 irreducible k-points. The sums over the Fermi surface are at 300 K, without spin–orbit coupling. The plasma frequency is Drude's, unscreened. All electrons are taken to have one mean free path λ, which isn't calculated. Correlations that make electrons heavier are left out."], "structure": {"cell": {"a": 5.108, "c": 8.069}, "sites": [["Ta", "4f", "1/3", "2/3", 0.0658], ["Zn", "2a", 0, 0, 0], ["Al", "6h", 0.8286, 0.6572, 0.25]], "relaxed_in": "r²SCAN", "starting_structure": "a calculated one from the Alexandria database"}, "values": {"plasma_frequency_eV": 3.81, "rms_fermi_velocity_1e5_m_per_s": 5.5, "resistivity_times_mean_free_path_1e-16_ohm_m2": 19.5, "lowest_plasma_frequency_eV": 3.56, "highest_plasma_frequency_eV": 4.26, "resistivity_times_mean_free_path_along_best_axis_1e-16_ohm_m2": 16.8, "resistivity_times_mean_free_path_along_worst_axis_1e-16_ohm_m2": 21.2}, "ground_state": {"method": "r²SCAN", "program": "dft", "energy_above_hull_meV_per_atom": 35, "magnetic_order": "none"}, "notes_on_the_results": {"notes": ["The plasma frequency is 3.56 eV in the ab plane and 4.26 along c, with a root mean square of 3.81. On their own k-mesh, these sums have 0.28 states per eV and atom at the Fermi level.", "The resistivity times λ is 21.2 × 10⁻¹⁶ Ω m² in the ab plane and 16.8 along c, with a harmonic mean of 19.5."]}, "run_times": {"this_property": ["r²SCAN single point with band energies (12 atoms, 320 k-points, bands at 48 k-points): 12 s on 4 vCPUs (AMD EPYC).", "r²SCAN single point with band energies, 2 runs (12 atoms, 320 k-points): 9 s (bands at 105 k-points) and 10 s (bands at 320 k-points) on 16 vCPUs (AMD EPYC).", "BoltzTraP2, band interpolation and Boltzmann transport, 2 runs (12 atoms, 5 bands): 4 s (105 irreducible k-points) and 5 s (48 irreducible k-points) on 4 vCPUs (AMD EPYC).", "Together these used 6.5 vCPU-minutes."]}}